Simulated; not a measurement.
{"subject": "Diffusion of one Ru adatom on two layers of pseudomorphic Ag on Ru(0001)", "series": ["Adatoms on two layers of pseudomorphic Ag on Ru(0001), in which the adatom changes", "Ru adatoms on Ru(0001), with a pseudomorphic cap beneath them, in which the cap changes"], "substrate": "The cell has Ag₃₂Ru₄₈ and one adatom, in 10.79 × 10.79 Å at 60°, and is 24.0 Å high. It was cut from the hcp crystal (a = 2.697 Å in r²SCAN+rVV10, and r²SCAN+rVV10's c/a of 1.577), with close-packed rows along x, and its lowest 32 atoms are held. The added element's arrangement is a chosen model, begun on the sites that continue the metal's own stacking, and wasn't compared with others, such as mixed, clustered or misfitted ones. The clean slab was relaxed in each semilocal method, also from one random shake, which found nothing lower by over 0.02 eV. The lowest site's slab was also relaxed without its adatom. That found nothing lower in r²SCAN+rVV10 and PBEsol. It ended under that clean slab, by 0.05 eV in RPBE (with atoms moved by up to 0.9 Å). So there adsorption energies count from that reconstructed layer, which this cell's size may select, and whose arrangement the site may or may not share. The clean surface's other values, the changes from it and the names of places are of the first structure. No other reconstruction was tried, whatever the real face does.", "method": {"r²SCAN+rVV10": "Plane-wave PAW in the DFT code, with a cutoff of 450 eV (the middle of a smooth one), 3 × 3 k-points centred on Γ, Gaussian smearing of 0.15 eV extrapolated to zero, and a dipole correction. Spin is collinear, with a free moment. Each site and saddle is converged to 0.03 eV/Å on DFT's own forces, and each saddle's DFT curvature along its path is negative or nearly zero, unless a doubt says otherwise. Forces had an SCF tolerance of 1e-6 eV an atom, which is looser than the default. Each energy had the default, and the program's search for lower electronic states.", "PBEsol": "Converged in the same way at its own lattice constant (-0.2%), with a cutoff of 420 eV. Its points began at r²SCAN+rVV10's, and it had no search of its own for other sites or paths.", "RPBE": "Converged in the same way at its own lattice constant (+1.4%), with a cutoff of 420 eV. r²SCAN+rVV10's points didn't give its barriers, so it had a search of its own, from those paths.", "search": "The learned potential PET-MAD-S v1.6.0 and then PET-OMat-S v1.0.0, corrected to this case's 41 r²SCAN+rVV10 points, proposed the structures. From 6 unlike places it found 3 sites and traced 2 paths between sites, and 6 exchanges with one surface atom, of which DFT followed the lowest if it came within about 0.6 eV of the hops. Every energy here is DFT's, but which sites a saddle joins, and the stability of each point in other directions, rest on that corrected potential.", "left_out": "The energies have no zero-point or thermal part, and no spin–orbit coupling. The cell is neutral, and the surface has no defects but those named."}, "known_errors": ["No measurement on a strained, capped, alloyed or partly covered metal was compared. Against 87 measured barriers on flat faces, mostly of metals, r²SCAN+rVV10's median error is 26% (0.08 eV), more often too high than too low, which misses our mark of 20%. Between cases that share an adatom or a substrate and differ by over 0.1 eV, it has the right order in 169 of 186 pairs, with a mean error of 47% of the mean difference. The measurements have errors too, and those of different laboratories sometimes differ severalfold. On the 67 that all three have, the median errors are 25% in r²SCAN+rVV10, 26% in PBEsol and 19% in RPBE.", "Against 26 measured adsorption energies of metal atoms, nearly all on metals, r²SCAN+rVV10's median error is 26% (0.53 eV; always guessing the measured median gives 15%), and it binds too strongly in 21. That misses our mark of 10%.", "A harder search from other starts, begun on another potential, was made for 24 random cases of this sort. It changed none of 31 barriers by over 0.03 eV, and 2 more had a value in only one of the searches. Rearranged structures are only met by chance, and it met one over 0.1 eV below the usual search's lowest in 1 of those cases. In one its lowest site was 1.6 eV (20%) higher.", "In 15 random cases on flat metals, two more layers with a finer k-mesh and more vacuum changed barriers by a mean of 0.01 eV (2% of their mean size) and at most 0.03 eV, and adsorption energies by a mean of 0.04 eV (1% or less of their mean size) and at most 0.14 eV. In 1 case the larger cell gave no barrier. In one more the two cells' lowest sites were unlike structures, 2.8 eV apart.", "In 11 random cases on flat metals, a wider cell changed barriers by a mean of 0.01 eV (3% of their mean size) and at most 0.07 eV, and adsorption energies by a mean of 0.04 eV (1% of their mean size) and at most 0.11 eV. In one more the two cells' lowest sites were unlike structures, 1.1 eV apart."], "meanings": "An adsorption energy is from the clean slab and the free atom, and is negative where the atom binds. A barrier for hopping is the highest saddle on the lowest route that was found from the adatom's lowest site to a copy of it, less that site's energy. A structure counts as rearranged, and not as a site, if an atom of the slab has left its place, or if the adatom lies over 2 Å below where it would touch the slab from above (by covalent radii).", "doubts": ["Some of these results are doubtful; see the notes after them."], "energies_eV": {"barrier for hopping, in the easiest direction": {"r²SCAN+rVV10": 0.038, "PBEsol": 0.053}, "adsorption energy": {"r²SCAN+rVV10": -2.749, "PBEsol": -3.136}, "energy after an exchange, from the adatom's lowest site": {"r²SCAN+rVV10": -1.219}, "adsorption energy in the rearranged structure": {"r²SCAN+rVV10": -3.118}}, "not_found": ["RPBE has no barrier for hopping in the easiest direction, as it didn't converge on a saddle at the top of the path.", "The barrier for exchange with a surface atom isn't given in r²SCAN+rVV10, as the methods' searches found unlike routes, and the far lower one wasn't followed in all of them.", "The barrier for exchange with a surface atom isn't given in PBEsol, as the methods' searches found unlike routes, and the far lower one wasn't followed in all of them.", "The barrier for exchange with a surface atom isn't given in RPBE, as the methods' searches found unlike routes, and the far lower one wasn't followed in all of them.", "The adsorption energy isn't given in RPBE, as other cases found a lower reconstruction of the clean slab than the one from which it would count."], "agreement_between_methods": ["The barrier for hopping spans 0.015 eV among these 2 methods, or 33% of their mean size.", "The adsorption energy spans 0.387 eV among these 2 methods, or 13% of their mean size.", "They agree on the sign of each energy that more than one of them gives."], "rates_per_second": {"about": "At 25, 100, 250 and 400 °C, for crossing one copy of that saddle from the site that its barrier counts from, by transition-state theory with no tunnelling or recrossing. The prefactors haven't been checked against measurements, and an error of 0.1 eV in a barrier changes a rate 49-fold at 25 °C and 5.6-fold at 400 °C.", "hopping, in the easiest direction": {"prefactor": "6.2e12, 7.8e12, 1.1e13, 1.4e13 (assumed to be kT/h, so these rates may be tenfold off or more)", "note": "The barrier is under 3 kT from 25 °C in r²SCAN+rVV10 and PBEsol. The motion is then no longer by separate hops, and the rate is only a scale.", "r²SCAN+rVV10": "1.4e12, 2.4e12, 4.7e12, 7.3e12", "PBEsol": "7.9e11, 1.5e12, 3.4e12, 5.6e12", "fastest_over_slowest": "1.8, 1.6, 1.4, 1.3"}}, "routes_in_r²SCAN+rVV10": {"barrier for hopping, in the easiest direction": "Routes of this height span the whole plane. On the corrected potential one of them has 4 moves, of 0.6, 0.6, 0.8 and 0.8 Å, and advances by (-1.4, 2.4) Å."}, "sites_and_saddles_in_r²SCAN+rVV10": {"lowest site": {"nearest_neighbours_A": "2 Ag at 2.68, 1 Ag at 2.81, 1 Ag at 2.83", "height_over_the_clean_slab's_outermost_atom_A": 2.12, "most_displaced_atom_of_the_slab": "Ag, by 0.76 Å", "adatom's_Bader_charge_e": 0.18, "adatom's_Hirshfeld_moment_muB": 2.74, "cell's_moment_muB": 2.65, "change_in_the_work_function_eV": -0.44, "atoms_around_the_adatom_A": "Ru 0.00 0.00 0.00; Ag 0.87 -1.06 -2.30; Ag -0.49 1.29 -2.29; Ag -1.85 -1.06 -1.84; Ag 2.15 1.25 -1.36; Ag -0.52 -3.40 -2.11; Ag -3.21 1.26 -2.11"}, "saddle of the hop": {"energy_over_the_lowest_site_eV": 0.038, "nearest_neighbours_A": "1 Ag at 2.63, 1 Ag at 2.73, 1 Ag at 2.81, 1 Ag at 2.91", "height_over_the_clean_slab's_outermost_atom_A": 2.08, "most_displaced_atom_of_the_slab": "Ag, by 0.81 Å", "adatom's_Bader_charge_e": 0.18, "adatom's_Hirshfeld_moment_muB": 2.73, "cell's_moment_muB": 2.7, "change_in_the_work_function_eV": -0.42, "adatom's_rough_share_of_the_motion_along_the_path": 0.23, "atoms_around_the_adatom_A": "Ru 0.00 0.00 0.00; Ag 0.26 -1.13 -2.36; Ag -1.12 1.23 -2.16; Ag 1.59 1.24 -1.96; Ag -2.38 -1.07 -1.28; Ag 2.91 -1.09 -1.53; Ag -1.11 -3.40 -2.07; Ag 0.25 3.60 -2.07"}, "saddle of the exchange, whose barrier isn't given": {"energy_over_the_lowest_site_eV": 0.626, "nearest_neighbours_A": "1 Ag at 2.62, 1 Ag at 2.63, 1 Ag at 2.68, 1 Ag at 2.92", "height_over_the_clean_slab's_outermost_atom_A": 1.97, "most_displaced_atom_of_the_slab": "Ag, by 2.17 Å, with its neighbours 1 Ru at 2.62, 1 Ag at 2.68, 1 Ag at 2.72, 1 Ag at 2.90, 1 Ag at 3.00 Å", "adatom's_Bader_charge_e": 0.16, "adatom's_Hirshfeld_moment_muB": 2.61, "cell's_moment_muB": 2.77, "change_in_the_work_function_eV": -0.35, "adatom's_rough_share_of_the_motion_along_the_path": 0.43, "atoms_around_the_adatom_A": "Ru 0.00 0.00 0.00; Ag 2.40 -1.05 -0.08; Ag -1.26 -0.63 -2.21; Ag 0.14 1.69 -2.08; Ag 0.12 -2.70 -1.10; Ag 2.67 1.64 -1.14; Ag -2.62 1.75 -1.88"}, "end of the exchange": {"energy_over_the_lowest_site_eV": -1.219, "place": "in the place of the atom that it pushed out", "nearest_neighbours_A": "1 Ag at 2.62, 1 Ag at 2.66, 1 Ag at 2.69, 1 Ag at 2.70, 1 Ag at 2.72, 3 Ag at 2.73, 1 Ag at 2.74, 1 Ag at 2.78", "height_over_the_clean_slab's_outermost_atom_A": -0.32, "most_displaced_atom_of_the_slab": "Ag, by 2.33 Å, with its neighbours 1 Ru at 2.62, 1 Ag at 2.80, 1 Ag at 2.87, 1 Ag at 2.94 Å", "adatom's_Bader_charge_e": 0.01, "adatom's_Hirshfeld_moment_muB": 1.3, "cell's_moment_muB": 1.44, "change_in_the_work_function_eV": -0.31, "atoms_around_the_adatom_A": "Ru 0.00 0.00 0.00; Ag -0.94 0.33 2.43; Ag 1.32 -2.28 0.33; Ag 2.67 0.03 0.33; Ag -2.68 0.01 0.26; Ag -1.36 -0.74 -2.24; Ag 1.35 -0.74 -2.25; Ag 1.33 2.34 0.45; Ag -1.34 2.34 0.43; Ag 0.00 1.61 -2.21; Ag -1.31 -2.22 1.02; Ag -0.01 -3.06 -2.14; Ag 2.69 1.60 -2.16; Ag -2.70 1.60 -2.18"}, "other site 1": {"energy_over_the_lowest_site_eV": 0.021, "nearest_neighbours_A": "1 Ag at 2.61, 2 Ag at 2.77, 1 Ag at 3.04, 1 Ag at 3.06", "height_over_the_clean_slab's_outermost_atom_A": 2.04, "most_displaced_atom_of_the_slab": "Ag, by 0.85 Å", "adatom's_Bader_charge_e": 0.16, "adatom's_Hirshfeld_moment_muB": 2.68, "cell's_moment_muB": 2.71, "change_in_the_work_function_eV": -0.4, "atoms_around_the_adatom_A": "Ru 0.00 0.00 0.00; Ag -0.95 -0.54 -2.37; Ag 1.78 -0.54 -2.05; Ag 0.42 1.82 -2.05; Ag 0.41 -2.77 -1.20; Ag -2.20 1.75 -1.21; Ag -2.24 -2.85 -2.02; Ag -3.59 -0.50 -2.02; Ag 3.16 1.83 -2.04"}, "rearranged structure": {"energy_over_the_lowest_site_eV": -0.369, "nearest_neighbours_A": "1 Ag at 2.62, 2 Ag at 2.82, 2 Ag at 2.83, 2 Ag at 3.00", "height_over_the_clean_slab's_outermost_atom_A": 1.38, "most_displaced_atom_of_the_slab": "Ag, by 1.71 Å, with its neighbours 1 Ru at 2.62, 1 Ag at 2.65, 2 Ag at 2.66, 2 Ag at 2.68, 1 Ag at 2.82, 2 Ag at 2.94 Å", "adatom's_Bader_charge_e": 0.1, "adatom's_Hirshfeld_moment_muB": 2.33, "cell's_moment_muB": 2.42, "change_in_the_work_function_eV": -0.28, "atoms_around_the_adatom_A": "Ru 0.00 0.00 0.00; Ag 1.59 0.92 -1.87; Ag -2.50 0.09 -1.30; Ag -1.17 -2.21 -1.30; Ag 1.49 -1.98 -1.37; Ag -0.97 2.28 -1.37; Ag 3.00 -0.05 0.16; Ag 1.45 2.62 0.16; Ag -1.18 -0.68 -3.80"}}, "in_the_other_searches": {"RPBE": {"lowest site": {"nearest_neighbours_A": "1 Ag at 2.61, 6 Ag at 2.96", "size_of_the_adatom's_moment_muB": 2.25}}}, "clean_surface": {"work_function_eV": {"r²SCAN+rVV10": 4.69, "PBEsol": 4.76, "RPBE": 4.45}, "top_layer's_d_band_centre_from_the_Fermi_level_eV": {"r²SCAN+rVV10": {"Ag": -4.66}}}, "free_atom": {"moment_muB": {"r²SCAN+rVV10": 4.0, "PBEsol": 4.0, "RPBE": 4.0}}, "notes_on_the_results": {"doubts": ["In r²SCAN+rVV10 another search's lowest site relaxed into a rearranged structure, 0.37 eV under its own. So its barriers are those of a metastable adatom.", "In PBEsol another search's lowest site relaxed into a rearranged structure, 0.39 eV under its own. So its barriers are those of a metastable adatom.", "The search met a structure in which the atom has gone beneath the surface, or displaced or reacted with its atoms, and which is 0.37 eV lower in r²SCAN+rVV10 and 1.21 eV lower in RPBE. So any barriers are those of a metastable adatom, and the barrier to that structure, which wasn't calculated, may be lower."]}, "run_times": ["r²SCAN+rVV10 relaxation of a bulk metal in the DFT code (2 atoms): 12 s on 8 vCPUs (AMD EPYC).", "r²SCAN+rVV10 relaxation of a clean slab (80 atoms): 491 s on 16 vCPUs (AMD EPYC).", "search for sites and paths on the learned potential PET-MAD-S v1.6.0 (81 atoms): 500 s on 8 vCPUs (Intel Xeon).", "r²SCAN+rVV10 single points that steer the search in the DFT code, 10 runs (81 atoms): 208 to 495 s each on 16 vCPUs (AMD EPYC, Intel Xeon).", "search for sites and paths on the learned potential PET-OMat-S v1.0.0, corrected to the DFT points so far, 20 runs (81 atoms): 150 to 752 s each on 8 vCPUs (AMD EPYC, Intel Xeon).", "r²SCAN+rVV10 points that settle a minimum, and its search for lower states, in the DFT code, 5 runs (81 atoms): 462 to 713 s each on 16 vCPUs (AMD EPYC).", "r²SCAN+rVV10 points that settle a saddle, and its search for lower states, in the DFT code, 4 runs (81 atoms): 1,101 to 1,850 s each on 16 vCPUs (AMD EPYC, Intel Xeon).", "r²SCAN+rVV10 single point of a clean slab, with the search for lower states, in the DFT code (80 atoms): 722 s on 16 vCPUs (AMD EPYC).", "r²SCAN+rVV10 states of a free atom in the DFT code (1 atoms): 40 s on 8 vCPUs (AMD EPYC).", "PBEsol relaxation of a bulk metal in the DFT code (2 atoms): 8 s on 8 vCPUs (AMD EPYC).", "PBEsol relaxation of a clean slab, 2 runs (80 atoms): 27 to 258 s each on 16 vCPUs (AMD EPYC).", "PBEsol single point of a clean slab, with the search for lower states, in the DFT code (80 atoms): 437 s on 16 vCPUs (AMD EPYC).", "PBEsol states of a free atom in the DFT code (1 atoms): 14 s on 8 vCPUs (AMD EPYC).", "PBEsol points that settle a minimum, and its search for lower states, in the DFT code, 2 runs (81 atoms): 339 to 437 s each on 16 vCPUs (AMD EPYC).", "PBEsol points that settle a saddle, and its search for lower states, in the DFT code, 3 runs (81 atoms): 498 to 795 s each on 16 vCPUs (AMD EPYC).", "RPBE relaxation of a bulk metal in the DFT code (2 atoms): 8 s on 8 vCPUs (AMD EPYC).", "RPBE relaxation of a clean slab, 2 runs (80 atoms): 24 to 247 s each on 16 vCPUs (AMD EPYC).", "RPBE single point of a clean slab, with the search for lower states, in the DFT code (80 atoms): 460 s on 16 vCPUs (AMD EPYC).", "RPBE states of a free atom in the DFT code (1 atoms): 16 s on 8 vCPUs (AMD EPYC).", "RPBE points that settle a minimum, and its search for lower states, in the DFT code, 5 runs (81 atoms): 347 to 915 s each on 16 vCPUs (AMD EPYC, Intel Xeon).", "RPBE points that settle a saddle, and its search for lower states, in the DFT code, 7 runs (81 atoms): 283 to 1,333 s each on 16 vCPUs (AMD EPYC).", "RPBE single points that steer the search in the DFT code, 7 runs (81 atoms): 193 to 400 s each on 16 vCPUs (AMD EPYC, Intel Xeon).", "RPBE single points that steer the search in the DFT code, 4 runs (81 atoms): 11 to 16 s each on one H100.", "RPBE points that settle a minimum, and its search for lower states, in the DFT code (81 atoms): 38 s on one H100.", "RPBE points that settle a saddle, and its search for lower states, in the DFT code, 3 runs (81 atoms): 37 to 39 s each on one H100.", "r²SCAN+rVV10 points that settle a minimum, and its search for lower states, in the DFT code, 2 runs (81 atoms): 35 to 128 s each on one H100.", "PBEsol points that settle a minimum, and its search for lower states, in the DFT code (81 atoms): 81 s on one H100.", "r²SCAN+rVV10 relaxation of a clean slab (80 atoms): 17 s on one H100.", "r²SCAN+rVV10 single point of a clean slab, with the search for lower states, in the DFT code (80 atoms): 40 s on one H100.", "PBEsol relaxation of a clean slab (80 atoms): 15 s on one H100.", "PBEsol single point of a clean slab, with the search for lower states, in the DFT code (80 atoms): 31 s on one H100.", "RPBE relaxation of a clean slab (80 atoms): 21 s on one H100.", "RPBE single point of a clean slab, with the search for lower states, in the DFT code (80 atoms): 32 s on one H100."]}